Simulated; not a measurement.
{"subject": "InP with Se on 3.12% of the P sites (6.1×10²⁰ cm⁻³)", "series": ["Dopants on 3.12% of the P sites of InP (6.1×10²⁰ cm⁻³)", "Se on P in InP"], "host": {"name": "InP", "space_group": "F-43m", "conventional_vectors_ang": {"a": [5.886, 0.0, 0.0], "b": [0.0, 5.886, 0.0], "c": [0.0, 0.0, 5.886]}, "about": "Its lattice was relaxed beforehand in our DFT code, with r²SCAN+rVV10.", "conduction_edge_at": "Γ", "valence_edge_at": "Γ"}, "cell": {"about": "One neutral dopant in a periodic cell with the undoped lattice, so the dopants form an ordered array, all of them substitutional, with no pairs, clusters or compensating defects. It doesn't show whether so much can be dissolved, or how much of it would be active in a real sample. In particular, one neutral dopant can't form a negative DX centre by taking another's electron.", "formula": "In32P31Se", "nearest_dopants_apart_ang": 11.8, "vectors_ang": [[11.771, 0.0, 0.0], [0.0, 11.771, 0.0], [0.0, 0.0, 11.771]]}, "structure": {"method": "r²SCAN in VASP 6.6.1 (our patched build), on a k-mesh of 3×3×3, through Γ, with our own optimiser. PBEsol first relaxed 6 starts with no symmetry in a cell of 64 atoms: the dopant on its site, with its neighbours moved out or in, with a bond broken in either of two ways, and shaken. r²SCAN then relaxed the lowest few there, each with the symmetry that it nearly had, and the best once more with no symmetry and a bond stretched. A form with less symmetry is taken only if it's lower by about 0.03 eV. In r²SCAN, a dopant whose valence differs from the replaced atom's began with a moment, and unless one is given lost it, or was lower without it. A hybrid's own relaxation, which wasn't run, might trap a carrier that this leaves free.", "site": "P site, beside 4 In", "point_group": "-43m", "keeps_the_site's_symmetry": true, "dopant's_move_ang": 0.0, "bonds_ang": ["In 2.707", "In 2.707", "In 2.707", "In 2.707"], "the_replaced_atom's_bonds_ang": ["In 2.549", "In 2.549", "In 2.549", "In 2.549"], "atoms_near_the_dopant_ang": ["Se 0.000 0.000 0.000", "In -1.563 -1.563 -1.563", "In -1.563 1.563 1.563", "In 1.563 -1.563 1.563", "In 1.563 1.563 -1.563", "P 0.015 2.956 2.956", "P -0.015 2.956 -2.955", "P -0.015 -2.955 2.956", "P 0.015 -2.955 -2.955", "P 2.956 0.015 2.956", "P 2.956 -0.015 -2.955", "P 2.956 2.956 0.015", "P 2.956 -2.955 -0.015", "P -2.955 -0.015 2.956", "P -2.955 0.015 -2.955", "P -2.955 2.956 -0.015", "P -2.955 -2.955 0.015"]}, "lattice_strain": {"method": "r²SCAN in VASP 6.6.1 (our patched build): the doped cell's stress, less the undoped cell's and corrected for the plane waves' cutoff and the forces left on its atoms, over the host's stiffness. This is the strain that would free the cell, to first order, averaged over the dopant's orientations. It includes the free carriers' own effect. The bands below are at the undoped lattice, and the gap's further change is the undoped host's under this strain, in r²SCAN.", "known_error": "Against measured lattices, for 17 dopants in Si, Ge, diamond, GaAs, GaSb and two oxides, the median error in the strain over the dopants' density was 0.25 Å³, or 9%, with every sign right, which passed our check. In those oxides, Nb's in SrTiO₃ was 1% too large, and Sn's in In₂O₃ 37% too small. It has no layered host. ", "mean_linear_strain_percent": 0.321, "linear_strain_over_the_dopants'_density_ang3": 5.23, "gap's_further_change_eV": -0.056}, "bands": {"method": "Each method is a self-consistent run in VASP 6.6.1 (our patched build) on the structure above, with a Gaussian smearing of 0.08 eV and no spin–orbit coupling. Our own script unfolds its orbitals by projecting them on the host's Bloch states. A doped cell's band edge is where most of the weight of the host's edge state has gone, so the dopant's own states may lie in the gap beyond it. Where the dopant splits degenerate states, an edge or valley is the mean of those that fold onto one k-point of the cell. Changes are from the same cell with no dopant, and an edge's own shift is against the mean potential at the cores of the host's atoms beyond the dopant's neighbours. A share on an atom is that of the weight within all the atoms' spheres. Carriers count as free where over half of their orbital (or 35%, if that gives a whole number of them) lies on the host's few states nearest the edge, or nearly all on its nearest dozen, and the edge itself holds some. Two filled orbitals that share one such state evenly count as one. The plane waves reach 330 eV, with the PAW files In_d_GW, P_GW and Se_GW. The undoped host's Fermi surface for that many carriers comes from fine k-meshes of its primitive cell, in the same method, at 0 K, and gives the rigid bands' values. The unfolded band's shift and slope at 4 pairs of k-points then give the values with the dopant, and those with the same carriers in a uniform background in its place. Those points lie away from the array's Bragg planes, on HSE06's surface for the nearest of 0.5, 1, 2 or 3 carriers in the cell. An ordered array also slows an orbital just by mixing in the host's states that it folds nearby, as a random alloy wouldn't. So the slope is divided by that which the same mixture of up to 14 of the nearest would have in the rigid bands. The Fermi level and the edges keep the array's repulsion between those states, except among nearly level ones, whose mean is taken. The optical mass is ne²/ε₀ωp², with ωp unscreened, so a measured plasma edge lies lower by about √ε∞. It has no enhancement by phonons. None of these functionals has the carriers' dynamical screening, which narrows a real doped crystal's gap, and only the hybrid has part of their exchange. The absorption edge is the lowest vertical transition that the carriers don't block, whether or not it's allowed, with no excitons or band tails. The band that holds no carriers is taken to shift as its edge does. The array folds host states near the conduction edge onto each other, and the dopant's self-consistent potential mixes them. The scattering potential is the root-mean-square matrix element between those that first become nearly level, about 0.90 eV from the edge and 0.93 Å⁻¹ apart, times the cell's volume. Where a second band is nearly level at the same wavevector, the mean includes the element with it too, which may be zero by symmetry. In the Born approximation the rate of scattering between them goes as its square. It isn't a mobility, and says nothing of scattering between other states. It's left out where the dopant mixes them strongly with further levels.", "known_error": "The masses missed our check against measured plasma energies: for 10 pairs of host and dopant, HSE06's median error was 32%, and the meta-GGAs' 19 to 34%. In HSE06, Mo in In₂O₃ got no mass, and counts as a miss. P in Ge was within 1%, Sn in In₂O₃ about 10% too light, C in GaAs 45% too heavy, and Nb in SrTiO₃ 65% too light. Two labs' masses for Al in ZnO themselves differ by a factor of 1.8. The rise of the absorption edge, or of the Fermi level over the valence edge, missed our check: for 10 donors in oxides and GaN, HSE06's was always above the measured one, by a median of 0.24 eV, or 82%, and the meta-GGAs' by 0.23 to 0.29 eV. It had the right order in 39 of the 41 pairs of one lab's samples that differ by over 0.05 eV. The gap's narrowing by carriers missed our check: for Si in β-Ga₂O₃ and Zn in GaAs, HSE06 gave only about 12% of that inferred from measurements, and the meta-GGAs about 5%. In our tests on F in ZnO and Al in Si, a cutoff of 620 eV with finer grids moved the meta-GGAs' change of gap, Fermi level and mass by at most 1%. For Al in 54 atoms of Si, a finer k-mesh moved HSE06's by 3%, 1% and under 1%. The array's shape matters. For 147 dopants in two shapes of cell, scaled to one concentration, r²SCAN's change of gap differed by a median of 0.012 eV (28% of it), and for one in ten by over 0.04 eV, or more than its own size. Between two shapes of cell, for 120 donors and acceptors in r²SCAN, the dopant's effect on the Fermi level differed by a median of 0.006 eV (2% of its depth), and for one in ten by over 0.04 eV (9%). Its effect on the mass differed by under 4% of the mass for nine in ten. ", "HSE06, a screened hybrid": {"k_mesh": "2×2×2, shifted off Γ", "spin": "It was run without spin.", "outcome": "Each dopant gives 1 free electron to the host's conduction band, or 6.1×10²⁰ cm⁻³.", "undoped_gap_eV": 1.393, "gap_change_eV": -0.047, "conduction_edge": {"shift_eV": -0.107, "weight_kept_percent": 98, "on_the_dopant_percent": 1.7}, "valence_edge": {"shift_eV": -0.06, "weight_kept_percent": 99, "on_the_dopant_percent": 1.6}, "free_electrons": {"with_the_dopant": {"fermi_level_above_the_conduction_edge_eV": 1.012, "fermi_level_above_the_valence_edge_eV": 2.358, "absorption_edge's_rise_eV": 1.043, "optical_mass_in_electron_masses": 0.268, "unscreened_plasma_energy_eV": 1.78}, "undoped_in_a_uniform_background": {"gap_change_eV": -0.034, "fermi_level_above_the_conduction_edge_eV": 0.99, "absorption_edge's_rise_eV": 1.034, "optical_mass_in_electron_masses": 0.264, "unscreened_plasma_energy_eV": 1.79}, "undoped_with_rigid_bands": {"fermi_level_above_the_conduction_edge_eV": 0.979, "absorption_edge's_rise_eV": 1.057, "optical_mass_in_electron_masses": 0.266, "unscreened_plasma_energy_eV": 1.78, "states_at_the_fermi_level_per_eV_cm3": 3.7e+21}}, "band_at_the_fermi_surface": {"slope_over_the_undoped_band's": 0.99, "at_each_pair_of_k_points": [0.99, 1.0, 1.0, 0.99], "with_only_the_seven_nearest_put_down_to_the_array": 0.99, "with_the_array's_own_slowing": 0.93, "weight_kept_percent": 98, "on_the_dopant_percent": 2.5, "mostly_in_its_shell": "s", "on_the_replaced_atom_when_undoped_percent": 1.3}, "scattering_potential_for_electrons_eV_ang3": 59.0}, "r²SCAN, a meta-GGA": {"k_mesh": "6×6×6, shifted off Γ", "spin": "It was run without spin.", "outcome": "Each dopant gives 1 free electron to the host's conduction band, or 6.1×10²⁰ cm⁻³.", "gap_change_eV": -0.022, "conduction_edge": {"shift_eV": -0.082, "weight_kept_percent": 98, "on_the_dopant_percent": 1.5}, "valence_edge": {"shift_eV": -0.059, "weight_kept_percent": 99, "on_the_dopant_percent": 1.5}, "free_electrons": {"with_the_dopant": {"fermi_level_above_the_conduction_edge_eV": 0.939, "fermi_level_above_the_valence_edge_eV": 1.993, "absorption_edge's_rise_eV": 0.987, "optical_mass_in_electron_masses": 0.272, "unscreened_plasma_energy_eV": 1.76}, "undoped_in_a_uniform_background": {"gap_change_eV": -0.01, "fermi_level_above_the_conduction_edge_eV": 0.919, "absorption_edge's_rise_eV": 0.979, "optical_mass_in_electron_masses": 0.268, "unscreened_plasma_energy_eV": 1.78}, "undoped_with_rigid_bands": {"fermi_level_above_the_conduction_edge_eV": 0.92, "absorption_edge's_rise_eV": 0.99, "optical_mass_in_electron_masses": 0.269, "unscreened_plasma_energy_eV": 1.77, "states_at_the_fermi_level_per_eV_cm3": 3.7e+21}, "rigid_bands'_change_with_spin_orbit_coupling": {"fermi_level's_depth_eV": -0.003, "optical_mass_percent": 1}}, "band_at_the_fermi_surface": {"slope_over_the_undoped_band's": 0.99, "at_each_pair_of_k_points": [0.99, 0.99, 0.99, 0.98], "with_only_the_seven_nearest_put_down_to_the_array": 0.98, "with_the_array's_own_slowing": 0.94, "weight_kept_percent": 98, "on_the_dopant_percent": 2.1, "mostly_in_its_shell": "s", "on_the_replaced_atom_when_undoped_percent": 1.2}, "scattering_potential_for_electrons_eV_ang3": 52.0}, "TASK, a meta-GGA made for band gaps": {"k_mesh": "6×6×6, shifted off Γ", "spin": "It was run without spin.", "outcome": "Each dopant gives 1 free electron to the host's conduction band, or 6.1×10²⁰ cm⁻³.", "gap_change_eV": -0.039, "conduction_edge": {"shift_eV": -0.1, "weight_kept_percent": 97, "on_the_dopant_percent": 2.0}, "valence_edge": {"shift_eV": -0.061, "weight_kept_percent": 99, "on_the_dopant_percent": 1.5}, "free_electrons": {"with_the_dopant": {"fermi_level_above_the_conduction_edge_eV": 0.765, "fermi_level_above_the_valence_edge_eV": 2.54, "absorption_edge's_rise_eV": 0.793, "optical_mass_in_electron_masses": 0.283, "unscreened_plasma_energy_eV": 1.73}, "undoped_in_a_uniform_background": {"gap_change_eV": -0.022, "fermi_level_above_the_conduction_edge_eV": 0.738, "absorption_edge's_rise_eV": 0.783, "optical_mass_in_electron_masses": 0.279, "unscreened_plasma_energy_eV": 1.74}, "undoped_with_rigid_bands": {"fermi_level_above_the_conduction_edge_eV": 0.734, "absorption_edge's_rise_eV": 0.802, "optical_mass_in_electron_masses": 0.281, "unscreened_plasma_energy_eV": 1.74, "states_at_the_fermi_level_per_eV_cm3": 4e+21}}, "band_at_the_fermi_surface": {"slope_over_the_undoped_band's": 0.99, "at_each_pair_of_k_points": [0.99, 0.99, 0.99, 0.98], "with_only_the_seven_nearest_put_down_to_the_array": 0.99, "with_the_array's_own_slowing": 0.95, "weight_kept_percent": 98, "on_the_dopant_percent": 1.8, "mostly_in_its_shell": "s", "on_the_replaced_atom_when_undoped_percent": 1.4}, "scattering_potential_for_electrons_eV_ang3": 58.0}, "LAK, a meta-GGA made for gaps and bonding": {"k_mesh": "6×6×6, shifted off Γ", "spin": "It was run without spin.", "outcome": "Each dopant gives 1 free electron to the host's conduction band, or 6.1×10²⁰ cm⁻³.", "gap_change_eV": -0.028, "conduction_edge": {"shift_eV": -0.087, "weight_kept_percent": 98, "on_the_dopant_percent": 1.8}, "valence_edge": {"shift_eV": -0.058, "weight_kept_percent": 99, "on_the_dopant_percent": 1.4}, "free_electrons": {"with_the_dopant": {"fermi_level_above_the_conduction_edge_eV": 0.84, "fermi_level_above_the_valence_edge_eV": 2.41, "absorption_edge's_rise_eV": 0.879, "optical_mass_in_electron_masses": 0.297, "unscreened_plasma_energy_eV": 1.69}, "undoped_in_a_uniform_background": {"gap_change_eV": -0.005, "fermi_level_above_the_conduction_edge_eV": 0.817, "absorption_edge's_rise_eV": 0.879, "optical_mass_in_electron_masses": 0.29, "unscreened_plasma_energy_eV": 1.71}, "undoped_with_rigid_bands": {"fermi_level_above_the_conduction_edge_eV": 0.819, "absorption_edge's_rise_eV": 0.887, "optical_mass_in_electron_masses": 0.291, "unscreened_plasma_energy_eV": 1.7, "states_at_the_fermi_level_per_eV_cm3": 5.2e+21}}, "band_at_the_fermi_surface": {"slope_over_the_undoped_band's": 0.98, "at_each_pair_of_k_points": [0.97, 0.98, 0.99, 0.97], "with_only_the_seven_nearest_put_down_to_the_array": 0.97, "with_the_array's_own_slowing": 0.96, "weight_kept_percent": 98, "on_the_dopant_percent": 2.4, "mostly_in_its_shell": "s", "on_the_replaced_atom_when_undoped_percent": 1.3}, "scattering_potential_for_electrons_eV_ang3": 64.0}, "agreement": "The methods agree on the number of free carriers. At the undoped lattice the gap narrows in HSE06, r²SCAN, TASK and LAK. Against the rigid bands', the optical mass changes by no more than 8% in HSE06, r²SCAN, TASK and LAK."}, "run_times": ["PBEsol relaxation of a doped cell in VASP, 6 runs (64 atoms): 218 to 439 s each on 8 vCPUs (AMD EPYC).", "r²SCAN relaxation of a doped cell in VASP, 2 runs (64 atoms): 758 to 3,567 s each on 32 vCPUs (AMD EPYC).", "r²SCAN bands of the doped cell in VASP (64 atoms): 1,481 s on 32 vCPUs (AMD EPYC).", "r²SCAN stress of the doped cell in VASP (64 atoms): 730 s on 32 vCPUs (AMD EPYC).", "r²SCAN stress of the undoped cell in VASP (64 atoms): 1,333 s on 32 vCPUs (AMD EPYC).", "r²SCAN bands of the undoped cell in VASP (64 atoms): 1,110 s on 32 vCPUs (AMD EPYC).", "r²SCAN bands of the undoped cell with carriers in a uniform background in VASP (64 atoms): 1,107 s on 32 vCPUs (AMD EPYC).", "TASK bands of the doped cell in VASP (64 atoms): 1,155 s on 32 vCPUs (Intel Xeon).", "TASK bands of the undoped cell in VASP (64 atoms): 1,050 s on 32 vCPUs (AMD EPYC).", "TASK bands of the undoped cell with carriers in a uniform background in VASP (64 atoms): 1,310 s on 32 vCPUs (AMD EPYC).", "LAK bands of the doped cell in VASP (64 atoms): 937 s on 32 vCPUs (Intel Xeon).", "LAK bands of the undoped cell in VASP (64 atoms): 1,338 s on 32 vCPUs (AMD EPYC).", "LAK bands of the undoped cell with carriers in a uniform background in VASP (64 atoms): 945 s on 32 vCPUs (AMD EPYC).", "HSE06 bands of the doped cell in VASP (64 atoms): 7,828 s on 32 vCPUs (AMD EPYC).", "HSE06 bands of the undoped cell in VASP (64 atoms): 7,605 s on 32 vCPUs (AMD EPYC).", "HSE06 bands of the undoped cell with carriers in a uniform background in VASP (64 atoms): 8,389 s on 32 vCPUs (AMD EPYC)."]}